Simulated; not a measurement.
{"formula": "Rb2Sn2O3", "space_group": "R-3m", "property": "lattice thermal conductivity", "of": {"temperature_K": 600}, "method": {"name": "the phonons' Boltzmann equation with three-phonon, four-phonon and isotope scattering, and wave-like tunnelling between branches, on forces from r²SCAN", "program": "The DFT code, phono3py 4.13 and FourPhonon 1.3, with our own scripts for the force constants", "known_error": "In our tests near 300 K, some in PBEsol, crystals that were too anharmonic for this method or had imaginary modes came out at 0.3 to 4 times the measured value."}, "notes": ["An element's sites are numbered in the order in which the structure lists them.", "Wavevectors q are in the reciprocal axes of the conventional cell.", "The values leave out spin–orbit coupling.", "The remaining notes are on the crystal's structure and ground state.", "The gap in r²SCAN is typically 20 to 30% too narrow, by our tests."], "caution": "Some of these results are doubtful; see the notes after them.", "structure": {"cell": {"a": 6.111, "c": 15.128}, "sites": [["Rb", "3a", 0, 0, 0], ["Rb", "3b", 0, 0, 0.5], ["Sn", "6c", 0, 0, 0.2357], ["O", "9d", 0.5, 0, 0.5]], "relaxed_in": "r²SCAN", "starting_structure": "a measured one from the Crystallography Open Database"}, "values": {"conductivity_W_per_m_K": null}, "ground_state": {"method": "r²SCAN", "program": "dft", "energy_above_hull_meV_per_atom": 0, "magnetic_order": "none"}, "notes_on_the_results": {"notes": ["The conductivity isn't settled, since in displacements as large as thermal motion's at 600 K the cubic forces are 32.4% of the harmonic ones, and we trust force constants of the lattice at rest only up to 30%. The fitted force constants give no imaginary phonon.", "Its phonons' widths are on average 35.4% of their frequencies, counting none as over 100%, where we trust this perturbation theory only up to 8%. Without four-phonon scattering, whose calculated rates are unsure once they are so high, the mean width would be 12.4%. The solution itself came to 0.50 W/(m K), as a mean over directions. That and the figures below may be far off, and count as no values. In our tests, crystals that were too anharmonic mostly came out at 0.4 to 0.9 times their measured conductivities, but CuI at 4 times. The force constants were fitted to the forces in 114 randomly displaced supercells, with Born charges found by perturbation theory with r²SCAN.", "By direction, the solution came to 0.60 W/(m K) in the plane of a and b, and 0.29 along c.", "The heat capacity is 1.72 MJ/(m³ K). In displacements as large as classical thermal motion's, the cubic forces are 32% of the harmonic ones. The strongest bonds set that figure, which says little of a loosely held atom. Over all the modes, most of which carry little heat, the phonons' widths are on average 35.4% of their frequencies, and would be 12.4% without four-phonon scattering. Four-phonon collisions make 42% of the scattering of those that carry the heat.", "Half of the heat is carried by phonons below 44 cm⁻¹, and nine tenths below 587, in a spectrum that reaches 730 and whose widest gap runs from 308 to 542. Half is carried by free paths of over 1.1 nm, in modes that hold 2.5% of the heat capacity. Half is carried by phonons that are faster than 2.1 km/s, and half by those that live longer than 0.67 ps. These medians follow whichever modes still carry the heat, so more scattering can raise them. Those figures are of the mean over directions. In the worst one, half of the heat is carried by modes that hold 0.61% of the heat capacity, and the carriers' velocities have a median component that way of 1.6 km/s, and their lifetimes a median of 1.3 ps. In the best, those are 2.2%, 1.7 km/s and 0.41 ps.", "By frequency, in steps of 100 cm⁻¹ from zero, the shares of the heat are 64, 17, 7, 0, 0, 3 and 9%. By branch, counted from the lowest at each wavevector, the first 6 carry 26, 22, 13, 1, 1 and 1%, and the other 15 together 37%.", "These are the 8 modes with the largest shares of the heat on this mesh of 1,815 wavevectors, each with its number of equivalent wavevectors, its frequency, speed and lifetime, and their joint share: branch 2 at q = (1/11, 0, 0), ×6, 15 cm⁻¹, 2.4 km/s, 7.0 ps, 3.1%; branch 1 at q = (1/11, 0, 0), ×6, 10 cm⁻¹, 1.7 km/s, 13 ps, 2.9%; branch 3 at q = (1/11, 0, 0), ×6, 24 cm⁻¹, 3.9 km/s, 1.8 ps, 2.1%; branch 2 at q = (1/11, 0, 1/5), ×6, 16 cm⁻¹, 2.3 km/s, 5.4 ps, 1.8%; branch 2 at q = (0, 1/11, 1/5), ×6, 17 cm⁻¹, 2.3 km/s, 5.3 ps, 1.7%; branch 3 at q = (0, 1/11, 1/5), ×6, 26 cm⁻¹, 3.8 km/s, 1.9 ps, 1.6%; branch 3 at q = (1/11, 0, 1/5), ×6, 26 cm⁻¹, 3.6 km/s, 1.8 ps, 1.5%; branch 1 at q = (0, 0, 1/5), ×2, 8 cm⁻¹, 1.7 km/s, 22 ps, 1.3%. The modes nearest Γ also stand for the longer waves that the mesh misses, so their shares, and those of the lowest frequencies, depend on the mesh. The four-phonon rates are sampled at random, so the lifetime and share of a mode that is scattered mostly that way can be far off.", "It would be 52% higher without four-phonon scattering, the same with one isotope of each element, and 1% lower by relaxation times, which treat every collision as resisting the flow. Tunnelling between modes gives 56% of it, or 0.28 W/(m K), which is left out of the shares of the heat above. Our own correction for the longest sound waves, which phono3py's mesh samples poorly, gives 4% of the conductivity. In grains of 100 nm, whose walls scatter every phonon, it is 0.49 W/(m K), or 98% as much. That includes 0.28 W/(m K) of tunnelling, which was calculated again with the walls' scattering added to the modes' widths. Of the heat in those grains, tunnelling aside, half is carried below 46 cm⁻¹ and nine tenths below 591, and the lowest three branches carry 59%. With tunnelling, the conductivity within such a grain is 0.59 W/(m K) along a, 0.59 along b and 0.28 along c. Tunnelling isn't calculated again for the mean values without four-phonon scattering and with one isotope of each element, but is held at 0.28 W/(m K).", "By the fitted force constants, the lowest optical mode at Γ is 56 cm⁻¹, with 69% of its kinetic energy on O, 17% on Sn and 14% on Rb (14% on Rb1); and the lowest mode of the waves that double the cell, at q = (0, 0, 3/2), is 40 cm⁻¹, moving the atoms mostly perpendicular to c, with 64% of its kinetic energy on Sn, 25% on Rb (25% on Rb2) and 11% on O. A mode can be low because its atoms are heavy, so these shares needn't show which atom is held most loosely.", "At 600 K its phonons are strongly damped. Heat then also shifts their frequencies, which is left out, and can change the value by a third or more.", "A separate calculation of its harmonic spectrum, by frozen waves, found no imaginary mode at its own wavevectors."]}, "run_times": {"this_property": ["Drawing of randomly displaced supercells: 1 s on 4 vCPUs (Intel Xeon).", "r²SCAN single point, 109 runs: from 6 s (21 atoms, 12 k-points) to 62 s (35 atoms, 3×3×3 k-mesh) on 4 vCPUs, summing to 36 min.", "r²SCAN single point, 9 runs (35 atoms, 12 k-points): 6 to 14 s each on 16 vCPUs, summing to 84 s.", "r²SCAN DFPT permittivity and Born charges with their ground state (7 atoms, 5×5×5 k-mesh, 7×7×7 k-mesh for the density and further k-points of its own for the field's response): 50 s on 4 vCPUs (Intel Xeon 6975P-C).", "phono3py and FourPhonon, phonon Boltzmann transport with three-phonon scattering and randomly sampled four-phonon processes, after a fit of force constants to given forces (7 atoms, 1,815 three-phonon q-points): 3.9 min on 16 vCPUs (AMD EPYC).", "Together these used 3.8 vCPU-hours."]}}